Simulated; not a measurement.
{"film": "amorphous Ga–Zn oxide (Ga:Zn = 5:1)", "defect": "one H in an oxygen vacancy", "method": "Plane-wave PAW DFT in VASP 6.6.1, with the potentials In_d, Ga_d_GW, Zn, O and H, at 450 eV, in a periodic amorphous cell of about 72 metal atoms, made self-consistent at the one k-point (¼, ¼, ¼). Each run begins with a rough one in PBEsol, which in a charged cell gives a BRMIX warning, as it starts from neutral atoms. Every run is a single point at a structure that r²SCAN relaxed in our DFT code, in a cell that a learned potential had quenched. A defect's structure is a minimum from a search about one site. It needn't be the lowest there, nor its charge the stable one. The cell has one defect for about 100 O, and a uniform background cancels any charge. Its O are matched to the perfect film's by the least movement, which also names any vacant site, and a distance from the defect is from the nearest of that site and its H. r²SCAN and LAK are meta-GGAs, and HSE06 is a screened hybrid. A shift is a core electron's binding energy, as XPS sees it, less its element's mean in the perfect cell. An initial-state shift has no hole, and is that of the depth of r²SCAN's 1s level, for the metals too. A shift with the hole comes from the cost in total energy of taking an electron from one atom's O 1s, In 3d, Ga 2p or Zn 2p shell and out of the cell, while the valence electrons relax, without spin, and the atoms and the other core electrons are held. That cost less the 1s level's depth is set against its mean over eight O, or two atoms of that metal, drawn at random from the perfect cell, and the difference is added to the initial-state shift. A defect's cell is aligned with the perfect one on the levels of the half of the atoms that lie furthest from the defect. The atoms described are any hydroxyl's O, the nearest metal to any H on metal and, where electrons are trapped, the nearby metal or pair of metals whose spheres gain most s electrons in r²SCAN. Beside an H, those must also match the metals that hold the electrons in our DFT code. If that leaves no O or no metal, the most changed one is added, which is that within 4 Å whose 1s level the defect moves most, up or down. In, Ga and Zn count as bonded to O within 2.65, 2.35 and 2.5 Å, and to H within 2.45, 2.2 and 2.25, and H to O within 1.3.", "film's_making": "The film is modelled by 8 cubic, periodic and stoichiometric cells of 174 atoms, with no surface and no hydrogen of their own. A learned potential cooled each from a melt, at 10 K/ps from 1,900 to 700 K, at no pressure. r²SCAN relaxed the cells to zero pressure, though a cube keeps a shear stress of about 1 GPa, and aged them: it put a vacancy (neutral, and +2) or a proton at each O, or a hydride beside each metal atom, relaxed, undid that and relaxed again, and kept any form that was over 0.04 eV lower with no O–O or metal–metal bond. A wider search can still find lower ones. A sputtered or ALD film isn't made so, and its structure may differ.", "known_errors": "An initial-state shift can have the wrong sign beside a defect: in our first 450 or so defects, r²SCAN's hole added 0.4 to 1.0 eV at a hydroxyl, and took 0.3 to 1.0 eV from a metal with trapped electrons, 0.2 ± 0.1 from a hydride's metal and 0.1 ± 0.2 from an O beside a vacancy. Beside a charged defect that was alone, with no free carriers, the shifts would be roughly 0.2 eV higher for each positive charge and lower for each negative one, which can be 100% of them, and that isn't added. The few drawn atoms leave the zero of the shifts with a hole unsure by about 0.04 eV, or 8% of a shift of 0.5 eV. In five defects' cells, a cutoff of 600 eV or four k-points moved r²SCAN's shifts by at most 0.01 eV, or 2% of their mean size. Between gases, such shifts were within about 5% of those of PySCF with all electrons, though each metal had only two or three gases. No larger cell was tried, and no second code has repeated a film.", "lab_check": "Against hydroxyls' measured O 1s shifts in eight crystalline hydroxides and oxyhydroxides, r²SCAN's were 14% (0.16 eV) off on average, mostly too small, which passes our bar of 25%. LAK's and HSE06's were 12% off. In amorphous InGaZnO₄, ZnGa₂O₄ and ZnAl₂O₄, seven separations of O 1s from a metal's line, less the same in that metal's own oxide, were 92% (0.23 eV) off in r²SCAN, which misses that bar, though the sources themselves scatter by 0.1 to 0.3 eV. The shifts of metal–metal bonds in GaSe and InSe had the right sign and were 33% too small, but are too few for a test. No shift at a vacancy or a hydride was checked.", "series": "XPS shifts: single H atoms in oxygen vacancies in amorphous Ga–Zn oxide (Ga:Zn = 5:1)", "cell": {"name": "cell 4, site 169", "atoms_with_no_defect": "Ga60 Zn12 O102", "side_Å": 12.78, "film's_density_g/cm³": 5.2}, "charge": "+1", "hydrogen_is": "H on metal", "metals_about_the_vacant_site_in_the_perfect_film": "Ga3", "atoms_within_4_Å_of_the_defect_or_described_below,_by_their_numbers_in_this_cell,_xyz_in_Å": "the vacant site: -0.03 -0.69 0.31; H 173: 0.00 0.00 0.00; Ga 53: -1.41 0.20 0.57; O 132: -2.24 -1.47 0.81; O 127: 1.76 1.67 -0.55; Ga 46: 2.14 0.84 1.09; O 120: 2.68 -0.63 0.14; Ga 37: -1.21 -3.03 1.12; O 98: -0.50 -2.08 2.76; O 78: -1.48 0.83 2.36; O 115: 1.17 0.66 2.60; O 129: -2.67 1.10 -0.42; Ga 59: -0.16 -0.34 3.36; Ga 11: 2.71 0.05 -1.60; O 103: 1.39 0.28 -2.91; O 172: -1.33 -3.73 -0.75; O 163: 0.20 -4.25 1.10; Zn 63: -3.71 -0.60 -0.88; Zn 67: 0.42 1.76 -3.41; O 168: -1.07 3.57 1.05; Ga 16: -1.07 2.63 2.65; O 107: -2.86 -1.65 -2.30; O 114: -1.18 2.59 -2.79", "about_this_form": ["The perfect film here is a lower form of the cell, to which the search for this defect led, though the drawn atoms are the first form's."], "atoms": [{"line": "O 1s of atom 115", "is": "the most changed O within 4 Å", "neighbours_(and_how_many_O_each_metal_has)": "Ga at 1.81 Å (4 O), Ga at 1.83 Å (5 O), Zn at 2.12 Å (5 O)", "from_the_defect_Å": 2.91, "in_the_perfect_film": "Ga at 1.83 Å (4 O), Ga at 1.84 Å (5 O), Zn at 2.03 Å (5 O)", "moved_from_there_Å": 0.16, "initial-state_shift_in_r²SCAN_eV": -0.45, "of_which_the_change_from_the_perfect_film_eV": -0.36, "shift_with_the_hole_eV": {"r²SCAN": -0.44, "LAK": -0.44, "HSE06": -0.45}}, {"line": "Ga 2p of atom 53", "is": "the nearest metal to an H on metal", "neighbours": "O at 1.84, 1.89 and 1.90 Å; H at 1.53 Å; nearest metal Zn at 2.83 Å", "from_the_defect_Å": 1.53, "in_the_perfect_film": "O at 1.80, 1.86, 1.86 and 1.87 Å; nearest metal Zn at 2.78 Å", "moved_from_there_Å": 0.3, "initial-state_shift_in_r²SCAN_eV": -0.03, "of_which_the_change_from_the_perfect_film_eV": -0.27, "shift_with_the_hole_eV": {"r²SCAN": -0.09, "LAK": -0.12, "HSE06": -0.13}}], "other_atoms_within_4_Å": {"columns": "the atom (and its neighbours), its distance from the defect in Å, its initial-state shift in r²SCAN, and the change in that from the perfect film, in eV", "rows": ["O 132 (Ga3Zn) 2.39 0.04 0.10", "O 127 (Ga3, was Ga2Zn) 2.49 0.03 0.12", "Ga 46 (4 O) 2.55 -0.26 -0.03", "O 120 (Ga3) 2.72 -0.12 0.04", "Ga 37 (5 O) 2.74 0.42 0.10", "O 98 (Ga3) 2.85 -0.16 0.03", "O 78 (Ga4) 2.91 0.53 -0.32", "O 129 (Ga2Zn) 2.92 -0.01 -0.25", "Ga 59 (5 O) 3.08 0.02 -0.20", "Ga 11 (5 O, was 4 O) 3.15 -0.14 0.05", "O 103 (Ga2Zn) 3.24 -0.02 0.08", "O 172 (Ga3) 3.47 0.00 -0.03", "O 163 (Ga3) 3.66 -0.19 -0.06", "Zn 63 (5 O) 3.86 -0.31 -0.18", "Zn 67 (4 O, was 5 O) 3.86 0.41 0.39", "O 168 (Ga3) 3.88 -0.06 -0.14", "Ga 16 (4 O) 3.89 -0.03 -0.02", "O 107 (GaZn2) 3.96 -0.34 -0.06", "O 114 (Ga3Zn) 3.99 0.31 0.20"]}, "initial-state_shifts_in_r²SCAN_of_the_cell's_101_O": {"mean_change_from_the_perfect_film_of_the_13_within_4_Å_eV": -0.05, "greatest_eV": {"here": 0.86, "at_the_same_sites_in_the_perfect_film": 0.84}, "number_over_+0.8_eV": {"here": 1, "at_the_same_sites_in_the_perfect_film": 1}}, "rough_addition_to_the_shifts_beside_the_defect_if_it_were_alone,_with_no_background_or_free_carriers,_as_a_point_charge_in_the_film's_calculated_static_permittivity_eV": 0.24, "mean_seconds_for_one_hole_on_16_vCPUs,_with_the_last_two_starting_from_r²SCAN's_orbitals": {"the start in PBEsol": 252, "r²SCAN": 308, "LAK": 308, "HSE06": 2892}, "run_times": ["r²SCAN ground state, with core levels and field gradients, in VASP, 2 runs (174 atoms): 502 to 703 s each on 16 vCPUs (AMD EPYC).", "single points with a core hole in r²SCAN, then LAK, then HSE06, in VASP, 2 runs (174 atoms): 3,601 to 3,923 s each on 16 vCPUs (AMD EPYC, Intel Xeon).", "LAK ground state, with core levels and field gradients, in VASP (174 atoms): 606 s on 16 vCPUs (AMD EPYC).", "HSE06 ground state, with core levels and field gradients, in VASP (174 atoms): 4,574 s on 16 vCPUs (AMD EPYC)."]}